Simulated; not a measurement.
{"formula": "Ba3SnS4", "space_group": "Pm-3m", "property": "relaxed structure and formation energy", "method": {"name": "r²SCAN+rVV10", "program": "dft"}, "notes": ["A learned potential took the relaxation's first steps, and DFT finished it. No distortion of lower symmetry was looked for, except any that an order of spins or orbitals brings, so the crystal may be unstable against one.", "The values with spin–orbit coupling rest on a further run, with no atom moved. All the others leave it out.", "The hull is built from a list of measured and predicted phases of these elements, in the same method. Most of those were relaxed by a learned potential and then loosely by DFT, which in a few left the potential's cell as it was.", "A label such as S1 counts that element's sites, in the structure's order.", "The formation energy is relative to bcc Ba, grey Sn and orthorhombic S₈.", "The relaxed crystal is itself among the listed phases, one from the Materials Project.", "With spin–orbit coupling a gap in r²SCAN+rVV10 is usually too narrow, so it needn't be nearer the real one than the gap without."], "caution": "Some of these results are doubtful; see the notes after them.", "structure": {"cell": {"a": 6.264}, "sites": [["Ba", "3c", 0, 0.5, 0.5], ["Sn", "1a", 0, 0, 0], ["S", "1b", 0.5, 0.5, 0.5], ["S", "3d", 0.5, 0, 0]], "relaxed_in": "r²SCAN+rVV10", "before_relaxation": {"source": "a calculated one from the Materials Project", "space_group": "Pm-3m", "cell": {"a": 6.333}, "sites": [["Ba", "3c", 0, 0.5, 0.5], ["Sn", "1a", 0, 0, 0], ["S", "1b", 0.5, 0.5, 0.5], ["S", "3d", 0.5, 0, 0]]}}, "values": {"formation_energy_eV_per_atom": -1.904, "energy_above_hull_meV_per_atom": 85, "cohesive_energy_eV_per_atom": 4.71, "band_gap_eV": 1.09, "gap_is_direct": true, "least_direct_gap_eV": 1.09, "density_g_per_cm3": 4.45, "volume_Å3_per_atom": 30.73, "magnetic_order": "none", "formation_energy_with_spin_orbit_eV_per_atom": -1.901, "band_gap_with_spin_orbit_eV": 0.78, "least_direct_gap_with_spin_orbit_eV": 0.78, "dimensions_of_bonding": 3, "is_polar": false, "nearest_neighbours_Å": {"Ba–S": 3.13, "Sn–S": 3.13}, "neighbours": {"Ba": "6 S at 3.13 Å [BaS₆ octahedron]", "Sn": "6 S at 3.13 Å [SnS₆ octahedron]", "S1": "6 Ba at 3.13 Å", "S2": "4 Ba at 3.13 Å and 2 Sn at 3.13 Å"}, "lowest_mixture_of_other_formulas": [{"formula": "BaS", "space_group": "Fm-3m", "share_of_atoms": 0.5, "formation_energy_eV_per_atom": -2.448, "structure_is_from": "the Materials Project"}, {"formula": "BaSnS2", "space_group": "P2_1/c", "share_of_atoms": 0.5, "formation_energy_eV_per_atom": -1.53, "structure_is_from": "the Materials Project"}], "energy_above_that_mixture_meV_per_atom": 85}, "notes_on_the_results": {"notes": ["Through its 6 S, Ba shares edges with 8 Ba and 4 Sn, and corners with 6 Ba (Ba–S–Ba 180°). Through its 6 S, Sn shares edges with 12 Ba, and corners with 6 Sn (Sn–S–Sn 180°).", "Another structure of this formula, one from OQMD in space group Pmm2, lies 33 meV per atom below the crystal. That structure has a formation energy of −1.937 eV per atom and 30.8 Å³ per atom, and is listed with 8 atoms in its primitive cell. On its own mesh of k-points, that structure's gap is 1.0 eV in r²SCAN+rVV10.", "No moments survive from a start with parallel spins.", "The band gap is direct, at R.", "At its size, the gap in r²SCAN+rVV10 is typically 20 to 40% too narrow, by our tests, and can be under half the real one."], "on_the_method": {"known_error": "On compounds with a large volume per atom in our tests, it missed measured formation enthalpies by 0.06 eV per atom and volumes by 1.7% on average. Its competing phases and elements may have used any of our builds. Put on one zero, their energies agreed within 0.13 meV per atom in nine of ten, but about one magnetic run in fifty ended in another state."}}, "run_times": {"relaxation_and_ground_state": ["r²SCAN+rVV10 single point, 2 runs (8 atoms): 10 s (54 k-points, spin-polarised) and 10 s (32 k-points) on 4 vCPUs (Intel Xeon).", "r²SCAN+rVV10 relaxation (8 atoms, 54 k-points, 4 steps): 11 s on 4 vCPUs (Intel Xeon).", "r²SCAN+rVV10 relaxation (8 atoms, 256 k-points, 4 steps): 10 s on 16 vCPUs (Intel Xeon).", "r²SCAN+rVV10 single point with band energies, 2 runs (8 atoms, 54 k-points): 6 s (bands at 19 k-points) and 7 s (bands at 2 k-points) on 4 vCPUs (Intel Xeon).", "r²SCAN+rVV10+SOC single point with band energies (8 atoms, 32 k-points, bands at 6 k-points): 7 s on 4 vCPUs (Intel Xeon).", "r²SCAN+rVV10+SOC single point with band energies (8 atoms, 32 k-points, with a search for the band edges over many further k-points): 7 s on 16 vCPUs (Intel Xeon).", "Together these used 7.9 vCPU-minutes."]}}